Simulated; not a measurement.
{"defect": "Ge in place of Hf", "place": "0.1 Å into the amorphous HfO₂ from interface 2, amorphous HfO₂ over amorphous SiO₂", "stack": "amorphous HfO₂ on amorphous SiO₂", "series": ["an impurity on one Hf site of amorphous HfO₂ (at atom Hf21) in a stack of amorphous HfO₂ on amorphous SiO₂, by its element"], "model": "The clean cell has 225 atoms and is 11.0 × 11.0 Å in the plane. It repeats 12 Å of amorphous HfO₂ and 12 Å of amorphous SiO₂, with no vacuum. The periodic stack has 12 Å of amorphous HfO₂ and 12 Å of amorphous SiO₂, with two abrupt interfaces and no hydrogen. Both glasses were melted and quenched together, with walls to keep their cations from mixing, on the learned potential NEP89, and then annealed on the learned potential PET-MAD, while a restraint kept the layers from polarising along the normal. This one was chosen from 12 that r²SCAN relaxed, by their energies, gaps, built-in fields and odd coordinations. r²SCAN aged it by keeping whichever of 441 local disturbances lowered it, and relaxed its atoms and its period at a fixed area. It is one model of many possible local structures.", "method": "Plane-wave PAW DFT in our DFT code, with waves that fade out about a cutoff of 510 eV and end at 561, the one k-point (¼, ¼, ¼) and 0.01 eV of Gaussian smearing. The meta-GGA r²SCAN and the screened hybrid HSE06 each relaxed all the atoms, at a fixed lattice. The learned potential PET-MAD, which knows no charge, relaxed 42 starts near this site and proposed 19 forms. Rough neutral single points, and then the relaxed states' orbitals, suggested which charges could be stable with the Fermi level between about -0.5 and 7.0 eV on HSE06's scale below. No charge past ±4 was tried, nor past ±2 in a cell that differs from the clean one only by an O atom or an added H. r²SCAN relaxed the likeliest forms, and some that were built by rule, with the charge +2, +1, 0, −1 or −2. In each charge that it held, it also relaxed any new form among the lowest two that another learned potential found from those forms and 32 or more distortions. That search had two rounds, whose starts and forms are counted together, repeats included. The second had more and other distortions, and handed up to twice as many forms to r²SCAN. HSE06 relaxed the lowest of them and further starts, with the charge +2, +1, 0, −1 or −2. Each charge's lowest state was then solved again, in every functional, with a free spin and a search for lower electronic states. A charge counts only if it stays at the defect. Its periodic images are removed by this study's own solution of Komsa and Pasquarello's model, with a Gaussian charge and a fitted dipole between layers of calculated permittivity, lined up at the far atoms. As a check, HSE06 relaxed each state again in a cell of twice the area, without that search. A layer's band edges are calculated apart, in the same functional on a k-mesh, and lined up by the potential at its inner atoms. They are the bulk material's, and lack a thin layer's confinement, though a monolayer's are those of the lone sheet. A crystal's have r²SCAN's shift from spin–orbit coupling, which nothing else has, and a glass's lie in the tails of its bands. No energy has vibrations or temperature.", "known_errors": "Against 10 measured levels of dangling bonds at Si and SiC under SiO₂, HSE06 was 0.58 eV off on average (28% of the gap). That failed our check, as it did no better between like cases than predicting no change. On Si its +1/0 levels were on average 0.31 eV too low (28%), and its 0/−1 levels 0.13 eV too high (12%). On SiC those of a C adatom over a second-layer C, which may not be the measured centre, were 2.01 eV too high (62%). Against 46 measured levels of main-group defects in bulk crystals, placed in the middle of such stacks' channels, HSE06 gave a value for 43, and was 0.13 eV off on average (7% of the gap). That missed our marks, but beat predicting no change between like cases. Against 24 measured levels of transition metals placed likewise, HSE06 was 0.18 eV off on average (13% of the gap). That passed our check. Against 9 measured levels in insulators, which are less surely assigned, HSE06 gave a value for 7, and was 0.54 eV off on average (8% of the insulator's calculated gap), mostly too low. That missed our marks, but beat predicting no change between like cases. Against 36 measured valence offsets at insulators, HSE06 was 0.73 eV off on average (36% of their size), mostly too low. That missed our marks, but beat predicting no change between like cases. HSE06's isotropic hyperfine couplings were a median of 22% from 9 measured ones. That missed our marks, but beat predicting no change between like cases. This stack's HSE06 barrier for holes from amorphous HfO₂ into amorphous SiO₂, as a mean over its interfaces, is 0.37 eV (36%) under the median of 2 laboratories' measurements. A 4×4 k-mesh moved r²SCAN's formation energies of seven defects by up to 0.03 eV (about 1%) in a stack on Si that is 12 Å wide, and a Si vacancy's by 0.18 eV (about 5%) in one of 11 Å. The search for forms had one round unless the method says two, and it can miss a lower one, above all in a glass. After one round, a harder search put some charge over 0.1 eV lower in r²SCAN in 18 of 70 random defects, by 0.55 eV on average (19% of those formation energies) and up to 1.3. After two, a third round did so in 8 of 50 others, by 0.47 eV on average (23% of those formation energies) and up to 1.0. A state with fewer than two unpaired electrons had our DFT code's light search for lower electronic states, and its standard one lowered none of 180 such states. In 139 defects, VASP's r²SCAN levels on the same structures differed by 0.02 eV on average (0.8% of the first layer's HSE06 gap).", "notes": ["In HSE06 these atoms have left their sites in the clean stack, by up to 2.3 Å: in charge +2, O187; in charge −2, Ge226. The energies and levels of such a charge include that rearrangement.", "In HSE06's charge +2 the stack's own anions have bonded to each other (O187–O203), which takes two holes. A level that makes such a bond may be the stack's own, and the search reaches it beside only some defects.", "In HSE06's charge +1 and −2 the atoms that have moved or rebonded reach nearly or right across the cell, so that form may need its own periodic images. ", "A level within about 1 eV of an edge of amorphous HfO₂ may be that of a carrier which the glass traps by itself, beside the defect."], "conventions": "Edges, levels and orbitals count from each functional's own valence edge of amorphous HfO₂, where that layer comes nearest to the defect. A formation energy has the Fermi level there, and exchanges atoms with Ge and hcp Hf. A solid element has its r²SCAN structure, a dense k-mesh, and no spin unless it's Cr, Mn, Fe, Co or Ni. A hybrid's energy for a metal is a doubtful zero, as the program often warned there of an unstable state, and its search lowered Co and Ni by 0.1 to 0.3 eV an atom. Atoms keep their numbers in the clean stack. The near atoms' places count from the defect's centre, with z across the layers. Each is at its periodic image nearest that, so a bond may cross the cell's edge. An IAO charge is an atom's charge in our DFT code's intrinsic atomic orbitals. A distortion includes any shift of whole layers against each other, which so small a cell can exaggerate.", "the_site_in_the_clean_stack_in_HSE06": {"atoms": [{"atom": "Hf21", "bonds_angstrom": ["O 2.034", "O 2.037", "O 2.109", "O 2.109", "O 2.209", "O 2.269", "O 2.329"], "iao_charge": 1.64}]}, "band_edges_eV": {"HSE06": {"amorphous HfO₂": {"valence": 0.0, "conduction": 5.55}, "amorphous SiO₂": {"valence": -0.46, "conduction": 7.01}}, "HISS": {"amorphous HfO₂": {"valence": 0.0, "conduction": 6.36}, "amorphous SiO₂": {"valence": -0.58, "conduction": 7.96}}, "TASK": {"amorphous HfO₂": {"valence": 0.0, "conduction": 5.32}, "amorphous SiO₂": {"valence": -0.48, "conduction": 8.01}}, "r²SCAN": {"amorphous HfO₂": {"valence": 0.0, "conduction": 4.44}, "amorphous SiO₂": {"valence": -0.39, "conduction": 5.97}}}, "lowest held charges as the Fermi level rises through the gap of amorphous HfO₂": {"HSE06": ["+2", "0", "−2"], "HISS": ["+2", "0", "−2"], "TASK": ["+2", "0", "−2"], "r²SCAN": ["+2", "0", "−2"]}, "charge_transition_levels": [{"charges": "+2/+1", "eV": {"HSE06": 1.85, "HISS": 2.43, "TASK": 0.77, "r²SCAN": 0.83}, "against amorphous HfO₂": {"in the gap": ["HSE06", "HISS", "TASK", "r²SCAN"]}, "in_HSE06": {"both_charges_can_be_the_lowest": false, "mass_weighted_distortion_angstrom_root_u": 11.3, "note": "The two charges differ in their bonds, so the distortion and any relaxation energy include that rebonding, which may have a barrier.", "from the edges of amorphous HfO₂, eV": {"over_valence": 1.85, "under_conduction": 3.71}, "from the edges of amorphous SiO₂, eV": {"over_valence": 2.31, "under_conduction": 5.16}}}, {"charges": "+2/0", "eV": {"HSE06": 0.93, "HISS": 1.41, "TASK": 0.05, "r²SCAN": 0.04}, "against amorphous HfO₂": {"in the gap": ["HSE06", "HISS", "TASK", "r²SCAN"]}, "in_HSE06": {"both_charges_can_be_the_lowest": true, "mass_weighted_distortion_angstrom_root_u": 16.2, "note": "The two charges differ in their bonds, so the distortion and any relaxation energy include that rebonding, which may have a barrier.", "from the edges of amorphous HfO₂, eV": {"over_valence": 0.93, "under_conduction": 4.62}, "from the edges of amorphous SiO₂, eV": {"over_valence": 1.4, "under_conduction": 6.08}, "eV in a cell of twice the area": 0.99}}, {"charges": "+1/0", "eV": {"HSE06": 0.02, "HISS": 0.39, "TASK": -0.66, "r²SCAN": -0.75}, "against amorphous HfO₂": {"in the gap": ["HSE06", "HISS"], "under the valence edge": ["TASK", "r²SCAN"]}, "in_HSE06": {"both_charges_can_be_the_lowest": false, "mass_weighted_distortion_angstrom_root_u": 11.3, "note": "The two charges differ in their bonds, so the distortion and any relaxation energy include that rebonding, which may have a barrier.", "from the edges of amorphous HfO₂, eV": {"over_valence": 0.02, "under_conduction": 5.54}, "from the edges of amorphous SiO₂, eV": {"over_valence": 0.48, "under_conduction": 6.99}, "at the fixed atoms of charge +1": {"vertical_level_eV": 2.94, "relaxation_energy_eV": 2.93}}}, {"charges": "0/−1", "eV": {"HSE06": 3.61, "HISS": 4.3, "TASK": 3.22, "r²SCAN": 2.7}, "against amorphous HfO₂": {"in the gap": ["HSE06", "HISS", "TASK", "r²SCAN"]}, "in_HSE06": {"both_charges_can_be_the_lowest": false, "mass_weighted_distortion_angstrom_root_u": 6.5, "note": "The two charges differ in their bonds, so the distortion and any relaxation energy include that rebonding, which may have a barrier.", "from the edges of amorphous HfO₂, eV": {"over_valence": 3.61, "under_conduction": 1.95}, "from the edges of amorphous SiO₂, eV": {"over_valence": 4.07, "under_conduction": 3.4}, "at the fixed atoms of charge 0": {"vertical_level_eV": 5.81, "relaxation_energy_eV": 2.21}, "at the fixed atoms of charge −1": {"vertical_level_eV": 1.39, "relaxation_energy_eV": 2.21}, "eV in a cell of twice the area": 3.6}}, {"charges": "0/−2", "eV": {"HSE06": 3.1, "HISS": 3.7, "TASK": 2.78, "r²SCAN": 2.28}, "against amorphous HfO₂": {"in the gap": ["HSE06", "HISS", "TASK", "r²SCAN"]}, "in_HSE06": {"both_charges_can_be_the_lowest": true, "mass_weighted_distortion_angstrom_root_u": 24.0, "note": "The two charges differ in their bonds, so the distortion and any relaxation energy include that rebonding, which may have a barrier.", "from the edges of amorphous HfO₂, eV": {"over_valence": 3.1, "under_conduction": 2.46}, "from the edges of amorphous SiO₂, eV": {"over_valence": 3.56, "under_conduction": 3.91}}}, {"charges": "−1/−2", "eV": {"HSE06": 2.59, "HISS": 3.1, "TASK": 2.34, "r²SCAN": 1.85}, "against amorphous HfO₂": {"in the gap": ["HSE06", "HISS", "TASK", "r²SCAN"]}, "in_HSE06": {"both_charges_can_be_the_lowest": false, "mass_weighted_distortion_angstrom_root_u": 23.6, "note": "The two charges differ in their bonds, so the distortion and any relaxation energy include that rebonding, which may have a barrier.", "from the edges of amorphous HfO₂, eV": {"over_valence": 2.59, "under_conduction": 2.97}, "from the edges of amorphous SiO₂, eV": {"over_valence": 3.05, "under_conduction": 4.42}, "at the fixed atoms of charge −1": {"vertical_level_eV": 4.93, "relaxation_energy_eV": 2.35}, "at the fixed atoms of charge −2": {"vertical_level_eV": 0.9, "relaxation_energy_eV": 1.69}}}], "U = E(q+1) + E(q−1) − 2E(q), in eV, by q": {"+1": {"HSE06": -1.83, "HISS": -2.04, "TASK": -1.42, "r²SCAN": -1.59}, "0": {"HSE06": 3.59, "HISS": 3.91, "TASK": 3.87, "r²SCAN": 3.45}, "−1": {"HSE06": -1.02, "HISS": -1.2, "TASK": -0.88, "r²SCAN": -0.84}}, "charge_states": [{"charge": "+2", "formation_energy_eV": {"HSE06": 4.59, "HISS": 4.04, "r²SCAN": 6.53}, "in_HSE06": {"net_spin_moment_mu_B": 0, "atoms": [{"atom": "Ge226", "bonds_angstrom": {"O170": 1.72, "O85": 1.736, "O115": 1.745, "O62": 1.876}, "bond_angles_degrees": [100.5, 105.2, 107.9, 110.4, 113.5, 117.8], "iao_charge": 1.65}, {"atom": "Hf2", "bonds_angstrom": {"O120": 2.012, "O97": 2.046, "O103": 2.048, "O108": 2.082, "O211": 2.163, "O105": 2.191}, "iao_charge": 1.54, "iao_charge_in_the_clean_stack": 1.54}, {"atom": "O89", "bonds_angstrom": {"Hf31": 2.022, "Hf26": 2.137, "Hf28": 2.159}, "bond_angles_degrees": [104.9, 121.6, 129.1], "iao_charge": -0.78, "iao_charge_in_the_clean_stack": -0.8}, {"atom": "Hf5", "bonds_angstrom": {"O218": 2.05, "O183": 2.068, "O213": 2.129, "O63": 2.145, "O212": 2.259, "O54": 2.294, "O214": 2.299}, "iao_charge": 1.6, "iao_charge_in_the_clean_stack": 1.62}, {"atom": "O170", "bonds_angstrom": {"Si138": 1.662, "Ge226": 1.72}, "bond_angles_degrees": [140.2], "iao_charge": -0.85, "iao_charge_in_the_clean_stack": -0.86}, {"atom": "Hf15", "bonds_angstrom": {"O102": 1.988, "O73": 1.999, "O103": 2.002, "O55": 2.147, "O63": 2.202, "O115": 2.396}, "iao_charge": 1.59, "iao_charge_in_the_clean_stack": 1.54}, {"atom": "O187", "bonds_angstrom": {"O203": 1.441, "Hf32": 2.076, "Hf31": 2.178}, "bond_angles_degrees": [69.8, 132.9, 144.3], "iao_charge": -0.41, "iao_charge_in_the_clean_stack": -0.74}, {"atom": "Hf28", "bonds_angstrom": {"O75": 2.01, "O216": 2.03, "O183": 2.047, "O92": 2.069, "O89": 2.159, "O212": 2.206}, "iao_charge": 1.59, "iao_charge_in_the_clean_stack": 1.59}], "new_bonds_angstrom": {"Hf15–O115": 2.4, "Hf22–O102": 2.14, "Hf37–O186": 2.47, "O62–Ge226": 1.88, "O85–Ge226": 1.74, "O115–Ge226": 1.74, "O170–Ge226": 1.72, "O187–O203": 1.44}, "broken_bonds_angstrom": {"Hf2–O89": 3.13, "Hf5–O170": 2.95, "Hf15–O187": 3.56, "Hf28–O115": 3.28, "Hf31–O85": 3.1, "Hf31–O203": 3.33}, "largest_move_of_a_host_atom_angstrom": {"within 5 Å": 1.6, "beyond": 0.34}, "included_correction_for_periodic_images_eV": 0.0, "near_atoms_angstrom": {"Ge226": [-0.07, -0.21, -0.43], "O115": [-0.66, -0.14, 1.21], "O85": [-0.08, 1.48, -0.84], "O170": [1.49, -0.92, -0.47], "O62": [-1.41, -0.98, -1.49], "Hf31": [-1.5, 1.65, 1.91], "O187": [0.62, 2.14, 1.96], "Si146": [-1.34, 2.49, -1.16], "O208": [-0.2, -3.02, -0.64], "O102": [-0.28, -2.6, 2.0], "Si150": [-1.71, -2.67, -0.91], "O63": [2.07, -0.52, 2.57], "Si138": [2.59, -1.52, -1.57], "Si132": [-2.83, 0.03, -1.91], "Hf15": [0.07, -1.12, 3.27], "O118": [-2.29, 1.55, -2.08], "O223": [-2.09, 2.81, 0.29], "O216": [-2.59, -2.5, 0.39], "O75": [-3.68, -0.16, -0.59], "O54": [3.54, 0.98, 0.86], "O103": [-0.94, 0.55, 3.71], "Hf32": [2.46, 1.57, 2.73], "O89": [-3.26, 0.72, 2.25], "Hf28": [-3.81, -1.08, 1.19], "Hf5": [3.73, -1.23, 1.42], "O203": [1.35, 3.3, 2.41], "O213": [3.85, -1.9, -0.6], "O214": [2.73, -3.29, 1.13], "O92": [-3.24, -2.24, 2.81], "O105": [-2.0, 2.91, 3.32], "O73": [1.12, -1.21, 4.97], "O55": [-0.8, -2.66, 4.48], "O218": [4.06, -2.07, 3.26], "Hf2": [-2.12, 1.57, 5.04], "O183": [5.46, -0.17, 1.8], "Hf26": [-5.11, 1.53, 2.95], "O212": [-5.44, -2.56, 1.3], "O108": [-3.02, -0.21, 5.63], "O120": [-0.85, 1.26, 6.58], "O211": [-4.26, 1.88, 4.93], "O97": [-2.06, 3.5, 5.72]}}, "change of HSE06's formation energy in a cell of twice the area, eV": -0.09, "higher_forms_without_the_electronic_search": {"r²SCAN": [{"eV_higher": 0.31, "net_spin_moment_mu_B": 0, "new_bonds_angstrom": {"Hf15–O115": 2.5, "Hf37–O186": 2.54, "O62–Ge226": 1.87, "O63–O187": 1.46, "O85–Ge226": 1.8, "O115–Ge226": 1.79, "O170–Ge226": 1.72}, "broken_bonds_angstrom": {"Hf5–O170": 3.24, "Hf15–O63": 3.01, "Hf31–O187": 3.05}}, {"eV_higher": 1.08, "net_spin_moment_mu_B": 0, "new_bonds_angstrom": {"Hf37–O186": 2.59, "O62–Ge226": 1.85, "O85–Ge226": 1.73, "O115–O187": 1.49, "O115–Ge226": 1.83, "O170–Ge226": 1.71}, "broken_bonds_angstrom": {"Hf2–O89": 3.06, "Hf5–O170": 3.06, "Hf27–O223": 2.86, "Hf28–O115": 2.84, "Hf31–O85": 3.41, "Hf32–O187": 2.84}}]}}, {"charge": "+1", "formation_energy_eV": {"HSE06": 6.44, "HISS": 6.46, "r²SCAN": 7.37}, "in_HSE06": {"net_spin_moment_mu_B": 1, "atoms": [{"atom": "Ge226", "bonds_angstrom": {"O170": 1.725, "O85": 1.731, "O115": 1.769, "O62": 1.87}, "bond_angles_degrees": [96.9, 103.5, 106.1, 110.0, 118.9, 119.6], "iao_charge": 1.64}, {"atom": "O187", "bonds_angstrom": {"Hf31": 2.043, "Hf32": 2.06}, "bond_angles_degrees": [135.2], "iao_charge": -0.55, "iao_charge_in_the_clean_stack": -0.74}, {"atom": "O203", "bonds_angstrom": {"Hf32": 2.005, "Hf39": 2.024}, "bond_angles_degrees": [139.2], "iao_charge": -0.62, "iao_charge_in_the_clean_stack": -0.8}, {"atom": "Hf5", "bonds_angstrom": {"O218": 2.034, "O213": 2.118, "O183": 2.127, "O212": 2.128, "O54": 2.2, "O63": 2.207, "O214": 2.431}, "iao_charge": 1.61, "iao_charge_in_the_clean_stack": 1.62}, {"atom": "O170", "bonds_angstrom": {"Si138": 1.665, "Ge226": 1.725}, "bond_angles_degrees": [139.8], "iao_charge": -0.84, "iao_charge_in_the_clean_stack": -0.86}, {"atom": "Hf15", "bonds_angstrom": {"O73": 1.974, "O103": 1.989, "O102": 2.001, "O55": 2.122, "O63": 2.167}, "iao_charge": 1.59, "iao_charge_in_the_clean_stack": 1.54}, {"atom": "Hf28", "bonds_angstrom": {"O75": 2.02, "O216": 2.02, "O183": 2.035, "O92": 2.074, "O89": 2.154, "O115": 2.265}, "iao_charge": 1.59, "iao_charge_in_the_clean_stack": 1.59}, {"atom": "O212", "bonds_angstrom": {"Hf4": 2.05, "Hf13": 2.062, "Hf5": 2.128}, "bond_angles_degrees": [96.8, 102.0, 131.6], "iao_charge": -0.76, "iao_charge_in_the_clean_stack": -0.78}], "new_bonds_angstrom": {"Hf22–O102": 2.17, "Hf37–O186": 2.44, "O62–Ge226": 1.87, "O85–Ge226": 1.73, "O115–Ge226": 1.77, "O170–Ge226": 1.72}, "broken_bonds_angstrom": {"Hf5–O170": 3.26, "Hf15–O187": 3.18, "Hf28–O212": 2.9, "Hf31–O85": 3.16, "Hf31–O203": 3.0}, "largest_move_of_a_host_atom_angstrom": {"within 5 Å": 0.94, "beyond": 0.28}, "hirshfeld_spins": {"O187": 0.56, "O203": 0.36}, "hyperfine_couplings_MHz": [{"atom": "O187", "isotope": "O-17", "isotropic": -53.5, "principal_values": [-249.5, 43.5, 45.5]}, {"atom": "O203", "isotope": "O-17", "isotropic": -107.3, "principal_values": [-231.8, -45.3, -44.7]}, {"atom": "Hf39", "isotope": "Hf-177", "isotropic": 23.3, "principal_values": [18.7, 19.0, 32.2]}, {"atom": "Hf32", "isotope": "Hf-177", "isotropic": -24.1, "principal_values": [-24.8, -23.9, -23.8]}], "localised_orbitals": [{"eV": 2.52, "spin": "down", "filling": 0.0, "share_on_the_near_atoms": 0.56, "largest_shares": {"O187": 0.5, "O203": 0.32}}], "included_correction_for_periodic_images_eV": -0.01, "near_atoms_angstrom": {"Ge226": [-0.26, -0.22, -0.53], "O115": [-1.24, -0.14, 0.94], "O170": [1.31, -0.93, -0.46], "O85": [-0.15, 1.43, -1.04], "O187": [0.73, 1.47, 1.56], "O62": [-1.56, -1.01, -1.62], "Hf31": [-1.26, 1.79, 1.9], "Si146": [-1.4, 2.48, -1.22], "O208": [-0.32, -3.03, -0.68], "O102": [-0.27, -2.49, 1.98], "Si138": [2.49, -1.51, -1.48], "Si150": [-1.83, -2.68, -0.97], "O63": [2.18, -0.57, 2.66], "O223": [-2.03, 2.83, 0.28], "Hf15": [0.2, -1.11, 3.35], "Si132": [-2.97, 0.04, -1.93], "O118": [-2.44, 1.57, -2.08], "Hf28": [-3.37, -0.84, 1.26], "O216": [-2.7, -2.5, 0.33], "O103": [-0.81, 0.58, 3.67], "O75": [-3.79, -0.16, -0.6], "O54": [3.76, 0.86, 0.94], "Hf32": [2.45, 1.59, 2.7], "O89": [-3.11, 0.95, 2.43], "O213": [3.77, -1.87, -0.54], "O203": [1.29, 3.22, 2.59], "Hf5": [3.91, -1.26, 1.48], "O214": [2.67, -3.32, 1.13], "O92": [-3.12, -2.21, 2.8], "O55": [-0.7, -2.66, 4.5], "O73": [1.17, -1.18, 5.07], "O183": [-5.23, -0.31, 1.9], "O218": [4.15, -2.06, 3.34], "Hf4": [4.45, -4.01, 0.09], "Hf39": [0.81, 4.84, 3.72], "O212": [5.44, -2.74, 1.36], "Hf13": [-5.0, -2.94, 3.33]}}, "higher_forms_without_the_electronic_search": {"r²SCAN": [{"eV_higher": 2.19, "net_spin_moment_mu_B": 1, "new_bonds_angstrom": {"Hf37–O186": 2.58, "O62–Ge226": 2.24, "O85–Ge226": 1.92, "O115–O187": 1.48, "O115–Ge226": 1.91, "O170–Ge226": 1.82}, "broken_bonds_angstrom": {"Hf2–O89": 3.03, "Hf5–O170": 2.84, "Hf28–O115": 2.86, "Hf32–O187": 2.91}}]}}, {"charge": "0", "formation_energy_eV": {"HSE06": 6.45, "HISS": 6.85, "r²SCAN": 6.61}, "in_HSE06": {"net_spin_moment_mu_B": 0, "atoms": [{"atom": "Ge226", "bonds_angstrom": {"O170": 1.721, "O85": 1.762, "O115": 1.784, "O187": 1.845}, "bond_angles_degrees": [81.2, 90.3, 96.0, 97.6, 118.8, 145.2], "iao_charge": 1.61}, {"atom": "Hf5", "bonds_angstrom": {"O218": 2.054, "O183": 2.071, "O213": 2.115, "O212": 2.14, "O63": 2.161, "O54": 2.221, "O214": 2.46}, "iao_charge": 1.61, "iao_charge_in_the_clean_stack": 1.62}, {"atom": "O170", "bonds_angstrom": {"Si138": 1.649, "Ge226": 1.721}, "bond_angles_degrees": [154.8], "iao_charge": -0.85, "iao_charge_in_the_clean_stack": -0.86}], "new_bonds_angstrom": {"Hf22–O102": 2.25, "O85–Ge226": 1.76, "O115–Ge226": 1.78, "O170–Ge226": 1.72, "O187–Ge226": 1.85}, "broken_bonds_angstrom": {"Hf5–O170": 3.25}, "largest_move_of_a_host_atom_angstrom": {"within 5 Å": 0.64, "beyond": 0.25}, "localised_orbitals": [{"eV": 5.5, "spin": "both", "filling": 0.0, "share_on_the_near_atoms": 0.8, "largest_shares": {"Ge226": 0.33, "O170": 0.12, "O115": 0.09, "O62": 0.08}}], "included_correction_for_periodic_images_eV": 0.0, "near_atoms_angstrom": {"Ge226": [0.0, 0.0, 0.0], "O170": [1.35, -0.96, -0.47], "O85": [-0.09, 1.67, -0.56], "O115": [-1.53, 0.04, 0.92], "O187": [0.66, 0.57, 1.62], "O62": [-1.48, -1.01, -1.52], "Hf31": [-1.09, 1.86, 1.98], "O102": [-0.17, -2.37, 1.97], "Si146": [-1.39, 2.56, -1.04], "O208": [-0.26, -3.13, -0.68], "Si150": [-1.74, -2.6, -0.91], "Si138": [2.51, -1.5, -1.51], "O118": [-2.3, 1.54, -1.9], "Si132": [-2.82, -0.02, -1.85], "Hf15": [0.32, -0.97, 3.3], "O216": [-2.55, -2.5, 0.46], "O223": [-2.11, 2.97, 0.41], "O63": [2.41, -0.57, 2.78], "O54": [3.67, 0.88, 0.83], "O213": [3.79, -1.87, -0.57], "Hf5": [3.97, -1.23, 1.44], "O214": [2.73, -3.33, 1.12], "O183": [-5.27, -0.21, 1.84], "O218": [4.2, -2.16, 3.25], "O212": [-5.45, -2.68, 1.29]}}, "change of HSE06's formation energy in a cell of twice the area, eV": 0.02, "higher_forms_without_the_electronic_search": {"r²SCAN": [{"eV_higher": 0.04, "net_spin_moment_mu_B": 0, "new_bonds_angstrom": {"Hf15–O115": 2.69, "Hf22–O216": 2.27, "O85–Ge226": 1.95, "O102–Ge226": 1.93, "O115–Ge226": 1.86, "O170–Ge226": 1.74, "O187–Ge226": 1.87}, "broken_bonds_angstrom": {"Hf5–O170": 3.77, "Hf5–O214": 3.18, "Hf22–O102": 3.44}}, {"eV_higher": 0.09, "net_spin_moment_mu_B": 0, "new_bonds_angstrom": {"Hf22–O216": 2.33, "O85–Ge226": 1.96, "O102–Ge226": 1.95, "O115–Ge226": 1.84, "O170–Ge226": 1.73, "O187–Ge226": 1.86}, "broken_bonds_angstrom": {"Hf5–O170": 3.4, "Hf22–O102": 3.17}}, {"eV_higher": 0.13, "net_spin_moment_mu_B": 0, "new_bonds_angstrom": {"Hf22–O216": 2.64, "Hf39–O105": 2.19, "O85–Ge226": 1.95, "O102–Ge226": 1.94, "O115–Ge226": 1.87, "O170–Ge226": 1.75, "O187–Ge226": 1.85}, "broken_bonds_angstrom": {"Hf2–O105": 2.97, "Hf5–O170": 3.75, "Hf5–O214": 3.22, "Hf22–O102": 3.18, "Hf28–O89": 3.32}}, {"eV_higher": 0.27, "net_spin_moment_mu_B": 0, "new_bonds_angstrom": {"O85–Ge226": 1.82, "O115–Ge226": 1.83, "O170–Ge226": 1.83, "O187–Ge226": 1.88, "O208–Ge226": 2.02}, "broken_bonds_angstrom": {"Hf31–O85": 2.98}}, {"eV_higher": 3.85, "net_spin_moment_mu_B": 0, "new_bonds_angstrom": {"Hf37–O186": 2.52, "O85–Ge226": 2.22, "O115–O187": 1.46, "O170–Ge226": 1.91, "O187–Ge226": 2.02}, "broken_bonds_angstrom": {"Hf32–O187": 3.34}}]}}, {"charge": "−1", "formation_energy_eV": {"HSE06": 10.06, "HISS": 11.15, "r²SCAN": 9.31}, "in_HSE06": {"net_spin_moment_mu_B": 1, "atoms": [{"atom": "Ge226", "bonds_angstrom": {"O187": 1.861, "O115": 1.917, "O85": 1.922, "O170": 1.946}, "bond_angles_degrees": [78.3, 80.6, 84.9, 88.4, 130.1, 140.1], "iao_charge": 1.2}, {"atom": "Hf28", "bonds_angstrom": {"O216": 2.009, "O75": 2.01, "O115": 2.048, "O183": 2.085, "O92": 2.125, "O89": 2.365}, "iao_charge": 1.59, "iao_charge_in_the_clean_stack": 1.59}, {"atom": "O212", "bonds_angstrom": {"Hf13": 2.039, "Hf4": 2.051, "Hf5": 2.172}, "bond_angles_degrees": [94.6, 103.2, 129.1], "iao_charge": -0.76, "iao_charge_in_the_clean_stack": -0.78}], "new_bonds_angstrom": {"Hf22–O102": 2.21, "O85–Ge226": 1.92, "O115–Ge226": 1.92, "O170–Ge226": 1.95, "O187–Ge226": 1.86}, "broken_bonds_angstrom": {"Hf28–O212": 2.86}, "largest_move_of_a_host_atom_angstrom": {"within 5 Å": 0.5, "beyond": 0.29}, "hirshfeld_spins": {"Ge226": 0.47, "O170": 0.17, "O115": 0.1, "O85": 0.1}, "hyperfine_couplings_MHz": [{"atom": "Ge226", "isotope": "Ge-73", "isotropic": -946.6, "principal_values": [-973.7, -934.0, -932.1]}, {"atom": "O170", "isotope": "O-17", "isotropic": -133.0, "principal_values": [-193.2, -103.2, -102.7]}, {"atom": "O85", "isotope": "O-17", "isotropic": -70.1, "principal_values": [-105.3, -52.7, -52.3]}, {"atom": "O115", "isotope": "O-17", "isotropic": -68.7, "principal_values": [-104.4, -51.0, -50.8]}], "localised_orbitals": [{"eV": 2.08, "spin": "up", "filling": 1.0, "share_on_the_near_atoms": 0.91, "largest_shares": {"Ge226": 0.42, "O170": 0.16, "O85": 0.11, "O115": 0.1}}, {"eV": 4.3, "spin": "down", "filling": 0.0, "share_on_the_near_atoms": 0.9, "largest_shares": {"Ge226": 0.43, "O170": 0.16, "O85": 0.1, "O115": 0.1}}], "included_correction_for_periodic_images_eV": 0.1, "near_atoms_angstrom": {"Ge226": [0.17, -0.01, -0.01], "O115": [-1.5, 0.03, 0.94], "O85": [-0.1, 1.89, -0.2], "O187": [0.71, 0.55, 1.68], "O170": [1.79, -1.07, -0.12], "O62": [-1.77, -1.23, -1.86], "Hf31": [-1.03, 1.86, 1.91], "O208": [-0.24, -2.95, -0.66], "Si146": [-1.38, 2.58, -0.97], "O102": [-0.18, -2.36, 2.0], "O118": [-2.12, 1.47, -1.88], "Si150": [-1.77, -2.64, -1.0], "Si138": [2.65, -1.56, -1.43], "Si132": [-2.86, -0.01, -1.91], "Hf15": [0.33, -0.95, 3.3], "O216": [-2.63, -2.48, 0.34], "Hf28": [-3.35, -0.81, 1.2], "O223": [-2.21, 2.97, 0.42], "O75": [-3.82, -0.14, -0.64], "O89": [-3.13, 1.04, 2.66], "Hf5": [3.92, -1.3, 1.38], "O92": [-3.12, -2.18, 2.8], "O183": [-5.26, -0.27, 1.83], "Hf4": [4.57, -4.02, 0.03], "O212": [-5.45, -2.74, 1.3], "Hf13": [-4.96, -3.0, 3.26]}}, "change of HSE06's formation energy in a cell of twice the area, eV": 0.01, "higher_forms_without_the_electronic_search": {"r²SCAN": [{"eV_higher": 0.23, "net_spin_moment_mu_B": 1, "new_bonds_angstrom": {"Hf3–O210": 2.41, "Hf15–O115": 2.15, "Hf35–O55": 2.21, "Hf37–O186": 2.47, "O85–Ge226": 1.83, "O170–Ge226": 1.78, "O187–Ge226": 1.81}, "broken_bonds_angstrom": {"Hf5–O170": 3.53, "Hf5–O214": 2.92, "Hf15–O55": 3.32, "Hf28–O212": 3.09, "Hf35–O43": 3.26, "Hf37–O184": 3.31}}, {"eV_higher": 0.29, "net_spin_moment_mu_B": 1, "new_bonds_angstrom": {"O102–Ge226": 1.95, "O115–Ge226": 1.96, "O170–Ge226": 1.93, "O187–Ge226": 1.87}}]}}, {"charge": "−2", "formation_energy_eV": {"HSE06": 12.65, "HISS": 14.25, "r²SCAN": 11.17}, "in_HSE06": {"net_spin_moment_mu_B": 0, "atoms": [{"atom": "Ge226", "bonds_angstrom": {"O170": 1.888, "O85": 1.965, "O187": 1.973}, "bond_angles_degrees": [74.3, 87.0, 113.4], "iao_charge": 0.84}, {"atom": "Hf5", "bonds_angstrom": {"O183": 2.023, "O218": 2.07, "O212": 2.073, "O213": 2.123, "O63": 2.138, "O54": 2.177}, "iao_charge": 1.59, "iao_charge_in_the_clean_stack": 1.62}, {"atom": "O170", "bonds_angstrom": {"Si138": 1.612, "Ge226": 1.888}, "bond_angles_degrees": [115.3], "iao_charge": -0.9, "iao_charge_in_the_clean_stack": -0.86}, {"atom": "O214", "bonds_angstrom": {"Hf16": 1.95, "Hf4": 2.097}, "bond_angles_degrees": [137.2], "iao_charge": -0.83, "iao_charge_in_the_clean_stack": -0.82}, {"atom": "Hf15", "bonds_angstrom": {"O102": 1.969, "O103": 2.066, "O73": 2.092, "O115": 2.112, "O187": 2.148, "O63": 2.154}, "iao_charge": 1.54, "iao_charge_in_the_clean_stack": 1.54}, {"atom": "O55", "bonds_angstrom": {"Hf22": 2.03, "Hf18": 2.158, "Hf35": 2.276}, "bond_angles_degrees": [101.2, 121.0, 136.8], "iao_charge": -0.81, "iao_charge_in_the_clean_stack": -0.8}, {"atom": "Hf28", "bonds_angstrom": {"O216": 1.974, "O115": 1.995, "O75": 2.015, "O183": 2.084, "O92": 2.116, "O89": 2.399}, "iao_charge": 1.56, "iao_charge_in_the_clean_stack": 1.59}, {"atom": "O212", "bonds_angstrom": {"Hf13": 2.045, "Hf5": 2.073, "Hf4": 2.081}, "bond_angles_degrees": [100.5, 102.6, 128.2], "iao_charge": -0.76, "iao_charge_in_the_clean_stack": -0.78}], "new_bonds_angstrom": {"Hf15–O115": 2.11, "Hf22–O102": 2.12, "Hf35–O55": 2.28, "Hf37–O186": 2.42, "O85–Ge226": 1.96, "O170–Ge226": 1.89, "O187–Ge226": 1.97}, "broken_bonds_angstrom": {"Hf5–O170": 3.4, "Hf5–O214": 2.94, "Hf15–O55": 3.4, "Hf28–O212": 3.1, "Hf35–O43": 3.22}, "largest_move_of_a_host_atom_angstrom": {"within 5 Å": 0.71, "beyond": 0.91}, "localised_orbitals": [{"eV": 1.66, "spin": "both", "filling": 1.0, "share_on_the_near_atoms": 0.93, "largest_shares": {"Ge226": 0.48, "O170": 0.15, "O85": 0.11}}], "included_correction_for_periodic_images_eV": 0.16, "near_atoms_angstrom": {"O170": [1.43, -0.82, -0.45], "Ge226": [1.44, 1.07, -0.42], "O85": [-0.35, 1.86, -0.23], "O115": [-1.23, -0.07, 1.52], "O187": [1.01, 0.94, 1.5], "O62": [-1.63, -1.08, -1.79], "Hf31": [-0.92, 1.97, 1.84], "Hf15": [0.37, -0.69, 2.75], "O208": [-0.27, -3.06, -0.65], "Si150": [-1.74, -2.52, -0.99], "Si146": [-1.49, 2.69, -1.02], "Si138": [2.54, -1.5, -1.39], "Si132": [-2.77, 0.09, -1.85], "O102": [-0.22, -2.49, 2.23], "O118": [-2.21, 1.63, -2.02], "Hf28": [-3.11, -0.73, 1.34], "O216": [-2.56, -2.35, 0.37], "O75": [-3.56, 0.06, -0.46], "O63": [2.51, -0.47, 2.66], "O103": [-0.48, 0.92, 3.72], "O223": [-2.26, 3.14, 0.38], "Hf16": [0.71, -3.9, 0.83], "O54": [3.89, 0.97, 0.87], "O89": [-3.01, 1.24, 2.72], "O213": [3.82, -1.88, -0.44], "O214": [2.61, -3.53, 1.09], "Hf5": [4.2, -1.09, 1.5], "O92": [-3.12, -2.21, 2.85], "O73": [1.04, -1.35, 4.62], "Hf22": [-1.66, -3.64, 3.28], "O183": [-5.04, -0.17, 1.89], "O218": [4.25, -2.04, 3.34], "O55": [-1.23, -2.66, 5.01], "Hf4": [4.41, -3.95, 0.11], "O212": [-5.5, -2.69, 1.35], "Hf13": [-4.96, -3.01, 3.3], "Hf18": [0.67, -2.93, 6.0], "Hf35": [-2.39, -1.48, 6.57]}}, "higher_forms_without_the_electronic_search": {"r²SCAN": [{"eV_higher": 0.35, "net_spin_moment_mu_B": 0, "new_bonds_angstrom": {"Hf16–O170": 2.52, "O85–Ge226": 2.03, "O115–Ge226": 2.03, "O187–Ge226": 1.98}, "broken_bonds_angstrom": {"Hf28–O212": 2.85}}]}}], "to_add_to_HSE06's_formation_energies_eV": {"with Hf from amorphous HfO₂ that is in equilibrium with the element O": -10.39}, "agreement_of_the_functionals": {"formation_energies_of_one_sign": "5 of 5"}, "run_times": ["r²SCAN relaxation in our DFT code (225 atoms): 109 s on 16 vCPUs (AMD EPYC).", "search of the defect's forms with the learned potential PET-MAD, 2 runs (225 atoms): 263 to 294 s each on 16 vCPUs (AMD EPYC).", "r²SCAN single point with a search for lower states in our DFT code (225 atoms): 203 s on 16 vCPUs (AMD EPYC).", "r²SCAN rough single points on the proposed forms in our DFT code, 4 runs (225 atoms): 71 to 237 s each on 16 vCPUs (AMD EPYC 9755, Intel Xeon).", "r²SCAN relaxation in our DFT code, 40 runs (225 atoms): 13 to 32 s each on one H100.", "relaxations with a learned potential, and not DFT, 8 runs (225 atoms): 8 to 19 s each on one shared H100.", "r²SCAN single point with a search for lower states in our DFT code, 6 runs (225 atoms): 15 to 16 s each on one H100.", "HSE06 relaxation in our DFT code (225 atoms): 633 s on 16 vCPUs (AMD EPYC).", "HSE06 single point with a search for lower states in our DFT code (225 atoms): 48 s on one H200.", "HSE06 relaxation in our DFT code, 12 runs (225 to 450 atoms): 19 to 191 s each on one H100.", "HSE06 single point with a search for lower states in our DFT code, 10 runs (225 atoms): 46 to 90 s each on one H100.", "HISS single point with a search for lower states in our DFT code, 5 runs (225 atoms): 59 to 68 s each on one H100.", "HISS single point with a search for lower states in our DFT code (225 atoms): 75 s on one H200.", "TASK single point with a search for lower states in our DFT code, 5 runs (225 atoms): 15 to 23 s each on one H100.", "TASK single point with a search for lower states in our DFT code (225 atoms): 191 s on 16 vCPUs (AMD EPYC)."]}